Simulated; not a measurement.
{"formula": "CaY2Zn6", "space_group": "P6/mmm", "property": "plasma frequency and Fermi velocity", "method": {"name": "r²SCAN", "program": "The DFT code and BoltzTraP2 26.3.1", "known_error": "In our tests on 28 metals, its plasma frequencies missed the measured ones by 13% in the median and were mostly too high, most of all in the magnets Fe and FeSn, at 1.7 and 2.6 times the measured."}, "notes": ["BoltzTraP2 interpolated the bands from 1586 irreducible k-points. The sums over the Fermi surface are at 300 K, without spin–orbit coupling. The plasma frequency is Drude's, unscreened. All electrons are taken to have one mean free path λ, which isn't calculated. Correlations that make electrons heavier are left out."], "values": {"plasma_frequency_eV": 4.16, "rms_fermi_velocity_1e5_m_per_s": 4.78, "resistivity_times_mean_free_path_1e-16_ohm_m2": 15.0, "lowest_plasma_frequency_eV": 3.09, "highest_plasma_frequency_eV": 5.73, "resistivity_times_mean_free_path_along_best_axis_1e-16_ohm_m2": 8.63, "resistivity_times_mean_free_path_along_worst_axis_1e-16_ohm_m2": 23.7}, "structure": {"cell": {"a": 7.695, "c": 3.555}, "sites": [["Ca", "1a", 0, 0, 0], ["Y", "2c", "1/3", "2/3", 0], ["Zn", "6k", 0.3346, 0, 0.5]], "relaxed_in": "r²SCAN", "starting_structure": "a calculated one from the Alexandria database"}, "ground_state": {"method": "r²SCAN", "program": "dft", "energy_above_hull_meV_per_atom": 24, "magnetic_order": "none"}, "notes_on_the_results": {"notes": ["The plasma frequency is 3.09 eV in the ab plane and 5.73 along c, with a root mean square of 4.16. On their own k-mesh, these sums have 0.59 states per eV and atom at the Fermi level.", "The resistivity times λ is 23.7 × 10⁻¹⁶ Ω m² in the ab plane and 8.63 along c, with a harmonic mean of 15.0."]}, "run_times": {"this_property": ["r²SCAN single point with band energies (9 atoms, 275 k-points, bands at 49 k-points): 16 s on 4 vCPUs (AMD EPYC).", "r²SCAN single point with band energies, 8 runs (9 atoms, 275 k-points): from 8 s (bands at 120 k-points) to 29 s (bands at 1,586 k-points) on 16 vCPUs (AMD EPYC), summing to 1.9 min.", "BoltzTraP2, band interpolation and Boltzmann transport, 5 runs (9 atoms, 8 bands): from 8 s (49 irreducible k-points) to 36 s (1,586 irreducible k-points) on 4 vCPUs (AMD EPYC), summing to 75 s.", "Together these used 36 vCPU-minutes."]}}